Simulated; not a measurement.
{"material": "amorphous Ta₀.₆Ge₀.₄O₂.₃ on 4H-SiC", "family": "amorphous insulators on GaN and silicon carbide", "design": {"channel": "4H-SiC", "host": "Ta", "guest": "Ge", "share": 0.4, "nitrogen": 0}, "what": "one periodic stack of amorphous Ta₀.₆Ge₀.₄O₂.₃ and 4H-SiC(0001), with two interfaces", "formula": "Ta18C120Ge12H24O81Si120", "method": "Quenched from the melt with the learned potential PET-MAD, and partly relaxed in r²SCAN with the channel's inner planes held. The barriers use this stack's line-up, HSE06 edges for the channel, and dielectric-dependent PBE0 edges for the vibrating glass. The channel is two mirrored halves, whose backs are capped with hydrogen and face each other across a gap.", "check_against_measurements": {"summary": "Barriers for holes were compared with 18 photoemission values from three groups, mostly of simple oxides on GaN. A change of insulator within one group's values was 0.63 eV off, against 1.03 eV for predicting no change, but among the metal oxides alone it was hardly better than predicting no change. Barriers for electrons failed the same check (1.6 eV off, no better than no change), and oxynitrides, the interface's own dipole and the other properties are unchecked.", "properties": {"barrier for holes": {"bar": "missed, with an error in a change of 0.63 eV, where 0.5 was allowed and predicting no change gives 1.03", "least_change_taken_as_resolved": "0.65 eV"}}, "failed": {"barrier for electrons": "an error in a change of 1.63 eV, against a bar of 0.50 and 1.60 for predicting no change"}}, "known_limit": "Against 12 measured cases on GaN and SiC, ten of this method's conduction edges were within about 0.8 eV, as often high as low. MgO's was about 3 eV too low, and that of an oxide of Al and Ti 1.5 eV too high. So a change in the barrier for electrons between insulators was no better than predicting none.", "caveats": ["By our own rule, a cell is partly crystallised if its cations' strongest Bragg peak is over half a perfect crystal's. Glassy ones have 0.15 to 0.4 of it, and some lie between.", "The hybrid's gaps of these glasses can miss those of real films by about 2 eV either way. Silica's is 9.9 eV against a measured 8.9 (Afanas'ev and Stesmans, 2000), and MgO's barriers on GaN are 2.3 eV for holes and 0.1 for electrons, against a measured 1.2 and 2.8 (Supardan and colleagues, 2019)."], "quench_ps": 14.1, "partly_crystallised": false, "strongest_bragg_peak_of_the_cations": 0.331, "barriers_ev": {"electrons": 0.394, "holes": 2.727}, "r2scan_gap_at_one_k_point_ev": 2.615, "largest_force_left_ev_angstrom": 0.35, "structure_from_learned_potential": {"lattice_angstrom": [[9.228, 5.328, 0.0], [-9.228, 5.328, 0.0], [0.0, 0.0, 45.722]], "sites_fractional": [["Si", 0.0043, 0.5037, 0.5986], ["Si", 0.1653, 0.8354, 0.5992], ["Si", 0.0055, 0.0044, 0.5996], ["Si", 0.1646, 0.3321, 0.6], ["Si", 0.3366, 0.6731, 0.5998], ["Si", 0.3362, 0.1733, 0.6009], ["Si", 0.504, 0.5031, 0.6001], ["Si", 0.665, 0.8322, 0.5992], ["Si", 0.5001, 0.002, 0.5981], ["Si", 0.6672, 0.3354, 0.6], ["Si", 0.8372, 0.6732, 0.597], ["Si", 0.8298, 0.1712, 0.6002], ["C", 0.1692, 0.6703, 0.5855], ["C", 0.3328, 0.0038, 0.5864], ["C", 0.1693, 0.1697, 0.5855], ["C", 0.334, 0.5018, 0.5874], ["C", 0.5025, 0.8359, 0.5847], ["C", 0.502, 0.3367, 0.586], ["C", 0.6672, 0.6685, 0.5849], ["C", 0.8343, 0.0026, 0.5876], ["C", 0.6661, 0.1699, 0.585], ["C", 0.8355, 0.5026, 0.5861], ["C", 0.0024, 0.8384, 0.5843], ["C", 1.0, 0.3346, 0.5859], ["Si", 0.1673, 0.6674, 0.5443], ["Si", 0.3329, 0.001, 0.5447], ["Si", 0.1673, 0.1671, 0.5445], ["Si", 0.3334, 0.5001, 0.5451], ["Si", 0.5005, 0.8336, 0.544], ["Si", 0.5001, 0.3336, 0.5447], ["Si", 0.6663, 0.6668, 0.544], ["Si", 0.8334, 0.0005, 0.5451], ["Si", 0.6666, 0.1674, 0.5442], ["Si", 0.8335, 0.5, 0.5444], ["Si", 0.0007, 0.8346, 0.5438], ["Si", 1.0, 0.3333, 0.5445], ["C", 0.1667, 0.5, 0.5307], ["C", 0.3333, 0.8333, 0.5307], ["C", 0.1667, 1.0, 0.5307], ["C", 0.3333, 0.3333, 0.5307], ["C", 0.5, 0.6667, 0.5307], ["C", 0.5, 0.1667, 0.5307], ["C", 0.6667, 0.5, 0.5307], ["C", 0.8333, 0.8333, 0.5307], ["C", 0.6667, 1.0, 0.5307], ["C", 0.8333, 0.3333, 0.5307], ["C", 0.0, 0.6667, 0.5307], ["C", 0.0, 0.1667, 0.5307], ["Si", 0.1667, 0.5, 0.4892], ["Si", 0.3333, 0.8333, 0.4892], ["Si", 0.1667, 1.0, 0.4892], ["Si", 0.3333, 0.3333, 0.4892], ["Si", 0.5, 0.6667, 0.4892], ["Si", 0.5, 0.1667, 0.4892], ["Si", 0.6667, 0.5, 0.4892], ["Si", 0.8333, 0.8333, 0.4892], ["Si", 0.6667, 1.0, 0.4892], ["Si", 0.8333, 0.3333, 0.4892], ["Si", 0.0, 0.6667, 0.4892], ["Si", 0.0, 0.1667, 0.4892], ["C", 0.1667, 0.6667, 0.4754], ["C", 0.3333, 0.0, 0.4754], ["C", 0.1667, 0.1667, 0.4754], ["C", 0.3333, 0.5, 0.4754], ["C", 0.5, 0.8333, 0.4754], ["C", 0.5, 0.3333, 0.4754], ["C", 0.6667, 0.6667, 0.4754], ["C", 0.8333, 0.0, 0.4754], ["C", 0.6667, 0.1667, 0.4754], ["C", 0.8333, 0.5, 0.4754], ["C", 0.0, 0.8333, 0.4754], ["C", 0.0, 0.3333, 0.4754], ["Si", 0.1667, 0.6667, 0.4342], ["Si", 0.3333, 0.0, 0.4342], ["Si", 0.1667, 0.1667, 0.4342], ["Si", 0.3333, 0.5, 0.4342], ["Si", 0.5, 0.8333, 0.4342], ["Si", 0.5, 0.3333, 0.4342], ["Si", 0.6667, 0.6667, 0.4342], ["Si", 0.8333, 0.0, 0.4342], ["Si", 0.6667, 0.1667, 0.4342], ["Si", 0.8333, 0.5, 0.4342], ["Si", 0.0, 0.8333, 0.4342], ["Si", 0.0, 0.3333, 0.4342], ["C", 1.0, 0.5, 0.4205], ["C", 0.1667, 0.8333, 0.4205], ["C", 0.0, 0.0, 0.4205], ["C", 0.1667, 0.3333, 0.4205], ["C", 0.3333, 0.6667, 0.4205], ["C", 0.3333, 0.1667, 0.4205], ["C", 0.5, 0.5, 0.4205], ["C", 0.6667, 0.8333, 0.4205], ["C", 0.5, 1.0, 0.4205], ["C", 0.6667, 0.3333, 0.4205], ["C", 0.8333, 0.6667, 0.4205], ["C", 0.8333, 0.1667, 0.4205], ["Si", 1.0, 0.5, 0.3791], ["Si", 0.1667, 0.8333, 0.3791], ["Si", 0.0, 0.0, 0.3791], ["Si", 0.1667, 0.3333, 0.3791], ["Si", 0.3333, 0.6667, 0.3791], ["Si", 0.3333, 0.1667, 0.3791], ["Si", 0.5, 0.5, 0.3791], ["Si", 0.6667, 0.8333, 0.3791], ["Si", 0.5, 1.0, 0.3791], ["Si", 0.6667, 0.3333, 0.3791], ["Si", 0.8333, 0.6667, 0.3791], ["Si", 0.8333, 0.1667, 0.3791], ["C", 0.1667, 0.6667, 0.3653], ["C", 0.3333, 0.0, 0.3653], ["C", 0.1667, 0.1667, 0.3653], ["C", 0.3333, 0.5, 0.3653], ["C", 0.5, 0.8333, 0.3653], ["C", 0.5, 0.3333, 0.3653], ["C", 0.6667, 0.6667, 0.3653], ["C", 0.8333, 0.0, 0.3653], ["C", 0.6667, 0.1667, 0.3653], ["C", 0.8333, 0.5, 0.3653], ["C", 0.0, 0.8333, 0.3653], ["C", 0.0, 0.3333, 0.3653], ["H", 0.1667, 0.6667, 0.3419], ["H", 0.3333, 0.0, 0.3419], ["H", 0.1667, 0.1667, 0.3419], ["H", 0.3333, 0.5, 0.3419], ["H", 0.5, 0.8333, 0.3419], ["H", 0.5, 0.3333, 0.3419], ["H", 0.6667, 0.6667, 0.3419], ["H", 0.8333, 0.0, 0.3419], ["H", 0.6667, 0.1667, 0.3419], ["H", 0.8333, 0.5, 0.3419], ["H", 0.0, 0.8333, 0.3419], ["H", 0.0, 0.3333, 0.3419], ["Si", 0.0028, 0.5059, 0.9995], ["Si", 0.1651, 0.8368, 0.0018], ["Si", 0.0, 0.0016, 0.001], ["Si", 0.1627, 0.3275, 0.9994], ["Si", 0.3287, 0.6681, 0.9986], ["Si", 0.3308, 0.1699, 0.001], ["Si", 0.4983, 0.4999, 0.0004], ["Si", 0.6669, 0.8361, 0.0003], ["Si", 0.4986, 0.9998, 0.0003], ["Si", 0.6601, 0.3288, 0.9995], ["Si", 0.8312, 0.6716, 0.9994], ["Si", 0.8364, 0.1755, 0.9995], ["C", 0.1663, 0.6697, 0.0146], ["C", 0.3336, 0.003, 0.0139], ["C", 0.1647, 0.1659, 0.0151], ["C", 0.3297, 0.5003, 0.0121], ["C", 0.4976, 0.8324, 0.0129], ["C", 0.4993, 0.3343, 0.0145], ["C", 0.6646, 0.6683, 0.0139], ["C", 0.8333, 0.0052, 0.0133], ["C", 0.666, 0.1668, 0.0136], ["C", 0.8303, 0.5002, 0.0115], ["C", 0.9976, 0.8343, 0.0145], ["C", 0.0017, 0.3385, 0.0135], ["Si", 0.1667, 0.6668, 0.0553], ["Si", 0.3335, 0.0007, 0.0552], ["Si", 0.1663, 0.1666, 0.0556], ["Si", 0.3324, 0.5001, 0.0543], ["Si", 0.4993, 0.8327, 0.0547], ["Si", 0.5002, 0.3335, 0.0553], ["Si", 0.6664, 0.6669, 0.055], ["Si", 0.8333, 0.0013, 0.0548], ["Si", 0.6666, 0.1667, 0.055], ["Si", 0.8326, 0.4999, 0.0542], ["Si", 0.9994, 0.8334, 0.0554], ["Si", 0.0005, 0.3344, 0.0548], ["C", 0.1667, 0.5, 0.0687], ["C", 0.3333, 0.8333, 0.0687], ["C", 0.1667, 1.0, 0.0687], ["C", 0.3333, 0.3333, 0.0687], ["C", 0.5, 0.6667, 0.0687], ["C", 0.5, 0.1667, 0.0687], ["C", 0.6667, 0.5, 0.0687], ["C", 0.8333, 0.8333, 0.0687], ["C", 0.6667, 1.0, 0.0687], ["C", 0.8333, 0.3333, 0.0687], ["C", 0.0, 0.6667, 0.0687], ["C", 0.0, 0.1667, 0.0687], ["Si", 0.1667, 0.5, 0.1101], ["Si", 0.3333, 0.8333, 0.1101], ["Si", 0.1667, 1.0, 0.1101], ["Si", 0.3333, 0.3333, 0.1101], ["Si", 0.5, 0.6667, 0.1101], ["Si", 0.5, 0.1667, 0.1101], ["Si", 0.6667, 0.5, 0.1101], ["Si", 0.8333, 0.8333, 0.1101], ["Si", 0.6667, 1.0, 0.1101], ["Si", 0.8333, 0.3333, 0.1101], ["Si", 0.0, 0.6667, 0.1101], ["Si", 0.0, 0.1667, 0.1101], ["C", 0.1667, 0.6667, 0.1239], ["C", 0.3333, 0.0, 0.1239], ["C", 0.1667, 0.1667, 0.1239], ["C", 0.3333, 0.5, 0.1239], ["C", 0.5, 0.8333, 0.1239], ["C", 0.5, 0.3333, 0.1239], ["C", 0.6667, 0.6667, 0.1239], ["C", 0.8333, 0.0, 0.1239], ["C", 0.6667, 0.1667, 0.1239], ["C", 0.8333, 0.5, 0.1239], ["C", 0.0, 0.8333, 0.1239], ["C", 0.0, 0.3333, 0.1239], ["Si", 0.1667, 0.6667, 0.1652], ["Si", 0.3333, 0.0, 0.1652], ["Si", 0.1667, 0.1667, 0.1652], ["Si", 0.3333, 0.5, 0.1652], ["Si", 0.5, 0.8333, 0.1652], ["Si", 0.5, 0.3333, 0.1652], ["Si", 0.6667, 0.6667, 0.1652], ["Si", 0.8333, 0.0, 0.1652], ["Si", 0.6667, 0.1667, 0.1652], ["Si", 0.8333, 0.5, 0.1652], ["Si", 0.0, 0.8333, 0.1652], ["Si", 0.0, 0.3333, 0.1652], ["C", 1.0, 0.5, 0.1789], ["C", 0.1667, 0.8333, 0.1789], ["C", 0.0, 0.0, 0.1789], ["C", 0.1667, 0.3333, 0.1789], ["C", 0.3333, 0.6667, 0.1789], ["C", 0.3333, 0.1667, 0.1789], ["C", 0.5, 0.5, 0.1789], ["C", 0.6667, 0.8333, 0.1789], ["C", 0.5, 1.0, 0.1789], ["C", 0.6667, 0.3333, 0.1789], ["C", 0.8333, 0.6667, 0.1789], ["C", 0.8333, 0.1667, 0.1789], ["Si", 1.0, 0.5, 0.2203], ["Si", 0.1667, 0.8333, 0.2203], ["Si", 0.0, 0.0, 0.2203], ["Si", 0.1667, 0.3333, 0.2203], ["Si", 0.3333, 0.6667, 0.2203], ["Si", 0.3333, 0.1667, 0.2203], ["Si", 0.5, 0.5, 0.2203], ["Si", 0.6667, 0.8333, 0.2203], ["Si", 0.5, 1.0, 0.2203], ["Si", 0.6667, 0.3333, 0.2203], ["Si", 0.8333, 0.6667, 0.2203], ["Si", 0.8333, 0.1667, 0.2203], ["C", 0.1667, 0.6667, 0.2341], ["C", 0.3333, 0.0, 0.2341], ["C", 0.1667, 0.1667, 0.2341], ["C", 0.3333, 0.5, 0.2341], ["C", 0.5, 0.8333, 0.2341], ["C", 0.5, 0.3333, 0.2341], ["C", 0.6667, 0.6667, 0.2341], ["C", 0.8333, 0.0, 0.2341], ["C", 0.6667, 0.1667, 0.2341], ["C", 0.8333, 0.5, 0.2341], ["C", 0.0, 0.8333, 0.2341], ["C", 0.0, 0.3333, 0.2341], ["H", 0.1667, 0.6667, 0.2575], ["H", 0.3333, 0.0, 0.2575], ["H", 0.1667, 0.1667, 0.2575], ["H", 0.3333, 0.5, 0.2575], ["H", 0.5, 0.8333, 0.2575], ["H", 0.5, 0.3333, 0.2575], ["H", 0.6667, 0.6667, 0.2575], ["H", 0.8333, 0.0, 0.2575], ["H", 0.6667, 0.1667, 0.2575], ["H", 0.8333, 0.5, 0.2575], ["H", 0.0, 0.8333, 0.2575], ["H", 0.0, 0.3333, 0.2575], ["Ge", 0.9737, 0.7379, 0.8364], ["O", 0.8452, 0.6992, 0.6324], ["O", 0.0771, 0.8767, 0.8614], ["O", 0.1424, 0.8291, 0.6343], ["O", 0.8809, 0.4225, 0.9147], ["Ge", 0.9699, 0.1492, 0.7302], ["Ta", 0.5956, 0.6934, 0.8698], ["O", 0.1629, 0.8341, 0.966], ["O", 0.5827, 0.4766, 0.7727], ["O", 0.8691, 0.6781, 0.7604], ["O", 0.3743, 0.3631, 0.8344], ["O", 0.6886, 0.0876, 0.7693], ["Ta", 0.7884, 0.499, 0.8919], ["O", 0.8291, 0.7292, 0.8166], ["O", 0.1768, 0.5334, 0.6926], ["O", 0.9172, 0.5862, 0.8588], ["Ta", 0.2791, 0.0596, 0.7722], ["O", 0.4945, 0.1803, 0.7608], ["O", 0.8892, 0.7249, 0.9078], ["O", 0.5543, 0.1975, 0.6799], ["O", 0.3971, 0.6183, 0.8596], ["O", 0.1599, 0.8984, 0.7509], ["O", 0.6639, 0.3306, 0.6358], ["O", 0.143, 0.2908, 0.9648], ["O", 0.0487, 0.1838, 0.6954], ["Ta", 0.1701, 0.1885, 0.6648], ["O", 0.0042, 0.6769, 0.6852], ["O", 0.3959, 0.1246, 0.8529], ["O", 0.9001, 0.9901, 0.9179], ["O", 0.484, 0.8441, 0.7421], ["O", 0.8508, 0.3354, 0.6839], ["Ge", 0.0758, 0.1597, 0.7958], ["Ta", 0.5751, 0.1149, 0.7961], ["Ta", 0.4869, 0.8498, 0.6627], ["O", 0.1802, 0.6621, 0.7437], ["Ta", 0.5149, 0.3045, 0.8459], ["O", 0.689, 0.5433, 0.6764], ["Ta", 0.7962, 0.8138, 0.936], ["O", 0.9889, 0.5043, 0.7788], ["O", 0.8408, 0.8244, 0.6773], ["Ge", 0.0792, 0.8447, 0.8991], ["O", 0.5026, 0.9962, 0.6333], ["Ge", 0.7017, 0.19, 0.663], ["O", 0.5518, 0.3845, 0.7136], ["O", 0.3281, 0.1838, 0.9657], ["Ge", 0.576, 0.1372, 0.9398], ["O", 0.682, 0.8411, 0.9646], ["O", 0.1807, 0.0806, 0.8046], ["Ge", 0.6688, 0.921, 0.752], ["Ge", 0.695, 0.685, 0.6561], ["Ge", 0.7653, 0.9839, 0.8227], ["O", 0.498, 0.9943, 0.9643], ["Ta", 0.152, 0.4828, 0.7658], ["O", 0.6456, 0.0481, 0.8274], ["Ta", 0.0183, 0.8427, 0.6642], ["O", 0.6509, 0.016, 0.6775], ["O", 0.3769, 0.9803, 0.7955], ["O", 0.0925, 0.7624, 0.8073], ["O", 0.66, 0.7449, 0.7474], ["Ge", 0.1642, 0.6899, 0.9479], ["O", 0.3412, 0.197, 0.6367], ["Ta", 0.5284, 0.355, 0.671], ["O", 0.0174, 0.5096, 0.6345], ["Ta", 0.0477, 0.6986, 0.7687], ["O", 0.0209, 0.5269, 0.9635], ["Ta", 0.7057, 0.676, 0.7807], ["O", 0.6147, 0.2957, 0.812], ["O", 0.3127, 0.6767, 0.9624], ["O", 0.3001, 0.233, 0.7531], ["O", 0.2657, 0.6055, 0.7995], ["O", 0.1772, 0.351, 0.7963], ["O", 0.1509, 0.0123, 0.9155], ["O", 0.2926, 0.3015, 0.9162], ["O", 0.8206, 0.1844, 0.6353], ["O", 0.8414, 0.2013, 0.964], ["O", 0.9992, 0.9987, 0.9652], ["O", 0.3217, 0.5288, 0.7427], ["O", 0.6989, 0.1289, 0.9158], ["O", 0.6308, 0.7326, 0.9092], ["O", 0.5309, 0.5137, 0.6359], ["O", 0.5402, 0.635, 0.8097], ["O", 0.1534, 0.0099, 0.6827], ["O", 0.0288, 0.0109, 0.6355], ["Ta", 0.457, 0.3349, 0.9363], ["O", 0.7932, 0.0173, 0.7243], ["O", 0.4952, 0.4848, 0.9651], ["Ta", 0.3548, 0.5226, 0.822], ["O", 0.1567, 0.7363, 0.9113], ["O", 0.3446, 0.8251, 0.6893], ["O", 0.726, 0.8698, 0.853], ["O", 0.8309, 0.6951, 0.9642], ["O", 0.6468, 0.8077, 0.6359], ["Ge", 0.4895, 0.3378, 0.7475], ["Ta", 0.3595, 0.6885, 0.7171], ["O", 0.3405, 0.3294, 0.6814], ["O", 0.0179, 0.319, 0.7442], ["O", 0.4998, 0.7047, 0.6885], ["Ta", 0.1005, 0.1494, 0.9328], ["O", 0.6332, 0.3013, 0.9633], ["O", 0.6381, 0.55, 0.8632], ["O", 0.0233, 0.2589, 0.9131], ["O", 0.6315, 0.4732, 0.917], ["O", 0.4652, 0.1733, 0.9187], ["O", 0.351, 0.6985, 0.6348], ["Ge", 0.8745, 0.2612, 0.9268], ["O", 0.1503, 0.3094, 0.6356], ["Ta", 0.0143, 0.5118, 0.6751], ["O", 0.7327, 0.8885, 0.7895], ["O", 0.0137, 0.0775, 0.7614], ["O", 0.9453, 0.1223, 0.8228], ["O", 0.6677, 0.3291, 0.8725]]}, "structure_after_r2scan": {"lattice_angstrom": [[9.228, 5.328, 0.0], [-9.228, 5.328, 0.0], [0.0, 0.0, 45.722]], "sites_fractional": [["Si", 0.0024, 0.501, 0.598], ["Si", 0.1619, 0.8312, 0.599], ["Si", 0.0033, 0.0011, 0.5992], ["Si", 0.163, 0.3292, 0.6], ["Si", 0.3349, 0.6713, 0.5995], ["Si", 0.3345, 0.1699, 0.6007], ["Si", 0.5024, 0.5009, 0.6003], ["Si", 0.6644, 0.8306, 0.5988], ["Si", 0.4985, 0.9994, 0.5978], ["Si", 0.6655, 0.3321, 0.6001], ["Si", 0.8339, 0.6705, 0.5977], ["Si", 0.829, 0.1688, 0.5998], ["C", 0.1674, 0.6678, 0.5852], ["C", 0.3309, 0.0005, 0.5865], ["C", 0.168, 0.1672, 0.5855], ["C", 0.3326, 0.4998, 0.5877], ["C", 0.5014, 0.8342, 0.5846], ["C", 0.5008, 0.3345, 0.5863], ["C", 0.6653, 0.6662, 0.585], ["C", 0.8333, 0.0008, 0.5874], ["C", 0.6646, 0.1674, 0.585], ["C", 0.8333, 0.5006, 0.5864], ["C", 0.9993, 0.8349, 0.5844], ["C", 0.999, 0.3323, 0.5857], ["Si", 0.167, 0.667, 0.5442], ["Si", 0.3325, 0.0003, 0.5447], ["Si", 0.1671, 0.1667, 0.5444], ["Si", 0.3331, 0.4997, 0.5452], ["Si", 0.5004, 0.8333, 0.5439], ["Si", 0.4999, 0.3333, 0.5448], ["Si", 0.666, 0.6664, 0.5441], ["Si", 0.8332, 0.0001, 0.5449], ["Si", 0.6663, 0.167, 0.5442], ["Si", 0.833, 0.4998, 0.5445], ["Si", 0.0001, 0.8339, 0.5438], ["Si", 0.9999, 0.3329, 0.5444], ["C", 0.1667, 0.5, 0.5307], ["C", 0.3333, 0.8333, 0.5307], ["C", 0.1667, 1.0, 0.5307], ["C", 0.3333, 0.3333, 0.5307], ["C", 0.5, 0.6667, 0.5307], ["C", 0.5, 0.1667, 0.5307], ["C", 0.6667, 0.5, 0.5307], ["C", 0.8333, 0.8333, 0.5307], ["C", 0.6667, 1.0, 0.5307], ["C", 0.8333, 0.3333, 0.5307], ["C", 0.0, 0.6667, 0.5307], ["C", 0.0, 0.1667, 0.5307], ["Si", 0.1667, 0.5, 0.4892], ["Si", 0.3333, 0.8333, 0.4892], ["Si", 0.1667, 1.0, 0.4892], ["Si", 0.3333, 0.3333, 0.4892], ["Si", 0.5, 0.6667, 0.4892], ["Si", 0.5, 0.1667, 0.4892], ["Si", 0.6667, 0.5, 0.4892], ["Si", 0.8333, 0.8333, 0.4892], ["Si", 0.6667, 1.0, 0.4892], ["Si", 0.8333, 0.3333, 0.4892], ["Si", 0.0, 0.6667, 0.4892], ["Si", 0.0, 0.1667, 0.4892], ["C", 0.1667, 0.6667, 0.4754], ["C", 0.3333, 0.0, 0.4754], ["C", 0.1667, 0.1667, 0.4754], ["C", 0.3333, 0.5, 0.4754], ["C", 0.5, 0.8333, 0.4754], ["C", 0.5, 0.3333, 0.4754], ["C", 0.6667, 0.6667, 0.4754], ["C", 0.8333, 0.0, 0.4754], ["C", 0.6667, 0.1667, 0.4754], ["C", 0.8333, 0.5, 0.4754], ["C", 0.0, 0.8333, 0.4754], ["C", 0.0, 0.3333, 0.4754], ["Si", 0.1667, 0.6667, 0.4342], ["Si", 0.3333, 0.0, 0.4342], ["Si", 0.1667, 0.1667, 0.4342], ["Si", 0.3333, 0.5, 0.4342], ["Si", 0.5, 0.8333, 0.4342], ["Si", 0.5, 0.3333, 0.4342], ["Si", 0.6667, 0.6667, 0.4342], ["Si", 0.8333, 0.0, 0.4342], ["Si", 0.6667, 0.1667, 0.4342], ["Si", 0.8333, 0.5, 0.4342], ["Si", 0.0, 0.8333, 0.4342], ["Si", 0.0, 0.3333, 0.4342], ["C", 1.0, 0.5, 0.4205], ["C", 0.1667, 0.8333, 0.4205], ["C", 0.0, 0.0, 0.4205], ["C", 0.1667, 0.3333, 0.4205], ["C", 0.3333, 0.6667, 0.4205], ["C", 0.3333, 0.1667, 0.4205], ["C", 0.5, 0.5, 0.4205], ["C", 0.6667, 0.8333, 0.4205], ["C", 0.5, 1.0, 0.4205], ["C", 0.6667, 0.3333, 0.4205], ["C", 0.8333, 0.6667, 0.4205], ["C", 0.8333, 0.1667, 0.4205], ["Si", 1.0, 0.5, 0.3791], ["Si", 0.1667, 0.8333, 0.3791], ["Si", 0.0, 0.0, 0.3791], ["Si", 0.1667, 0.3333, 0.3791], ["Si", 0.3333, 0.6667, 0.3791], ["Si", 0.3333, 0.1667, 0.3791], ["Si", 0.5, 0.5, 0.3791], ["Si", 0.6667, 0.8333, 0.3791], ["Si", 0.5, 1.0, 0.3791], ["Si", 0.6667, 0.3333, 0.3791], ["Si", 0.8333, 0.6667, 0.3791], ["Si", 0.8333, 0.1667, 0.3791], ["C", 0.1667, 0.6667, 0.3653], ["C", 0.3333, 0.0, 0.3653], ["C", 0.1667, 0.1667, 0.3653], ["C", 0.3333, 0.5, 0.3653], ["C", 0.5, 0.8333, 0.3653], ["C", 0.5, 0.3333, 0.3653], ["C", 0.6667, 0.6667, 0.3653], ["C", 0.8333, 0.0, 0.3653], ["C", 0.6667, 0.1667, 0.3653], ["C", 0.8333, 0.5, 0.3653], ["C", 0.0, 0.8333, 0.3653], ["C", 0.0, 0.3333, 0.3653], ["H", 0.1667, 0.6667, 0.3419], ["H", 0.3333, 0.0, 0.3419], ["H", 0.1667, 0.1667, 0.3419], ["H", 0.3333, 0.5, 0.3419], ["H", 0.5, 0.8333, 0.3419], ["H", 0.5, 0.3333, 0.3419], ["H", 0.6667, 0.6667, 0.3419], ["H", 0.8333, 0.0, 0.3419], ["H", 0.6667, 0.1667, 0.3419], ["H", 0.8333, 0.5, 0.3419], ["H", 0.0, 0.8333, 0.3419], ["H", 0.0, 0.3333, 0.3419], ["Si", 0.0021, 0.503, 0.9997], ["Si", 0.165, 0.8345, 0.0017], ["Si", 0.0032, 0.0017, 0.002], ["Si", 0.1633, 0.3265, 0.9989], ["Si", 0.3297, 0.6658, 0.999], ["Si", 0.3306, 0.1677, 0.0012], ["Si", 0.4995, 0.4979, 0.0002], ["Si", 0.666, 0.8312, 0.9996], ["Si", 0.4981, 0.9968, 0.0007], ["Si", 0.6606, 0.3259, 0.9997], ["Si", 0.8315, 0.6689, 0.9994], ["Si", 0.836, 0.1719, 0.9999], ["C", 0.1664, 0.6676, 0.0146], ["C", 0.3333, 0.0011, 0.0139], ["C", 0.1666, 0.1668, 0.0155], ["C", 0.331, 0.4984, 0.0119], ["C", 0.4985, 0.8304, 0.013], ["C", 0.4996, 0.3324, 0.0143], ["C", 0.665, 0.6656, 0.0139], ["C", 0.8328, 0.0014, 0.0128], ["C", 0.666, 0.1643, 0.0138], ["C", 0.8303, 0.4979, 0.0115], ["C", 0.9979, 0.8322, 0.0145], ["C", 0.0017, 0.3361, 0.0134], ["Si", 0.1667, 0.6665, 0.0553], ["Si", 0.3333, 0.0004, 0.0552], ["Si", 0.1669, 0.1671, 0.0557], ["Si", 0.3325, 0.4996, 0.0543], ["Si", 0.4996, 0.8322, 0.0547], ["Si", 0.5, 0.3332, 0.0552], ["Si", 0.6663, 0.6664, 0.055], ["Si", 0.8329, 0.0003, 0.0547], ["Si", 0.6666, 0.1663, 0.0551], ["Si", 0.8324, 0.4994, 0.0543], ["Si", 0.9994, 0.8328, 0.0554], ["Si", 0.0007, 0.334, 0.0548], ["C", 0.1667, 0.5, 0.0687], ["C", 0.3333, 0.8333, 0.0687], ["C", 0.1667, 1.0, 0.0687], ["C", 0.3333, 0.3333, 0.0687], ["C", 0.5, 0.6667, 0.0687], ["C", 0.5, 0.1667, 0.0687], ["C", 0.6667, 0.5, 0.0687], ["C", 0.8333, 0.8333, 0.0687], ["C", 0.6667, 1.0, 0.0687], ["C", 0.8333, 0.3333, 0.0687], ["C", 0.0, 0.6667, 0.0687], ["C", 0.0, 0.1667, 0.0687], ["Si", 0.1667, 0.5, 0.1101], ["Si", 0.3333, 0.8333, 0.1101], ["Si", 0.1667, 1.0, 0.1101], ["Si", 0.3333, 0.3333, 0.1101], ["Si", 0.5, 0.6667, 0.1101], ["Si", 0.5, 0.1667, 0.1101], ["Si", 0.6667, 0.5, 0.1101], ["Si", 0.8333, 0.8333, 0.1101], ["Si", 0.6667, 1.0, 0.1101], ["Si", 0.8333, 0.3333, 0.1101], ["Si", 0.0, 0.6667, 0.1101], ["Si", 0.0, 0.1667, 0.1101], ["C", 0.1667, 0.6667, 0.1239], ["C", 0.3333, 0.0, 0.1239], ["C", 0.1667, 0.1667, 0.1239], ["C", 0.3333, 0.5, 0.1239], ["C", 0.5, 0.8333, 0.1239], ["C", 0.5, 0.3333, 0.1239], ["C", 0.6667, 0.6667, 0.1239], ["C", 0.8333, 0.0, 0.1239], ["C", 0.6667, 0.1667, 0.1239], ["C", 0.8333, 0.5, 0.1239], ["C", 0.0, 0.8333, 0.1239], ["C", 0.0, 0.3333, 0.1239], ["Si", 0.1667, 0.6667, 0.1652], ["Si", 0.3333, 0.0, 0.1652], ["Si", 0.1667, 0.1667, 0.1652], ["Si", 0.3333, 0.5, 0.1652], ["Si", 0.5, 0.8333, 0.1652], ["Si", 0.5, 0.3333, 0.1652], ["Si", 0.6667, 0.6667, 0.1652], ["Si", 0.8333, 0.0, 0.1652], ["Si", 0.6667, 0.1667, 0.1652], ["Si", 0.8333, 0.5, 0.1652], ["Si", 0.0, 0.8333, 0.1652], ["Si", 0.0, 0.3333, 0.1652], ["C", 1.0, 0.5, 0.1789], ["C", 0.1667, 0.8333, 0.1789], ["C", 0.0, 0.0, 0.1789], ["C", 0.1667, 0.3333, 0.1789], ["C", 0.3333, 0.6667, 0.1789], ["C", 0.3333, 0.1667, 0.1789], ["C", 0.5, 0.5, 0.1789], ["C", 0.6667, 0.8333, 0.1789], ["C", 0.5, 1.0, 0.1789], ["C", 0.6667, 0.3333, 0.1789], ["C", 0.8333, 0.6667, 0.1789], ["C", 0.8333, 0.1667, 0.1789], ["Si", 1.0, 0.5, 0.2203], ["Si", 0.1667, 0.8333, 0.2203], ["Si", 0.0, 0.0, 0.2203], ["Si", 0.1667, 0.3333, 0.2203], ["Si", 0.3333, 0.6667, 0.2203], ["Si", 0.3333, 0.1667, 0.2203], ["Si", 0.5, 0.5, 0.2203], ["Si", 0.6667, 0.8333, 0.2203], ["Si", 0.5, 1.0, 0.2203], ["Si", 0.6667, 0.3333, 0.2203], ["Si", 0.8333, 0.6667, 0.2203], ["Si", 0.8333, 0.1667, 0.2203], ["C", 0.1667, 0.6667, 0.2341], ["C", 0.3333, 0.0, 0.2341], ["C", 0.1667, 0.1667, 0.2341], ["C", 0.3333, 0.5, 0.2341], ["C", 0.5, 0.8333, 0.2341], ["C", 0.5, 0.3333, 0.2341], ["C", 0.6667, 0.6667, 0.2341], ["C", 0.8333, 0.0, 0.2341], ["C", 0.6667, 0.1667, 0.2341], ["C", 0.8333, 0.5, 0.2341], ["C", 0.0, 0.8333, 0.2341], ["C", 0.0, 0.3333, 0.2341], ["H", 0.1667, 0.6667, 0.2575], ["H", 0.3333, 0.0, 0.2575], ["H", 0.1667, 0.1667, 0.2575], ["H", 0.3333, 0.5, 0.2575], ["H", 0.5, 0.8333, 0.2575], ["H", 0.5, 0.3333, 0.2575], ["H", 0.6667, 0.6667, 0.2575], ["H", 0.8333, 0.0, 0.2575], ["H", 0.6667, 0.1667, 0.2575], ["H", 0.8333, 0.5, 0.2575], ["H", 0.0, 0.8333, 0.2575], ["H", 0.0, 0.3333, 0.2575], ["Ge", 0.9874, 0.7204, 0.836], ["O", 0.8351, 0.6941, 0.6333], ["O", 0.0916, 0.8564, 0.8613], ["O", 0.135, 0.8183, 0.6341], ["O", 0.8902, 0.4055, 0.9139], ["Ge", 0.9624, 0.1145, 0.7287], ["Ta", 0.5885, 0.6543, 0.8642], ["O", 0.1629, 0.8293, 0.9659], ["O", 0.5213, 0.4552, 0.7769], ["O", 0.8499, 0.5976, 0.7658], ["O", 0.398, 0.3163, 0.832], ["O", 0.6694, 0.0457, 0.7684], ["Ta", 0.7957, 0.4833, 0.8918], ["O", 0.8578, 0.7359, 0.8151], ["O", 0.1836, 0.5178, 0.6889], ["O", 0.9208, 0.5645, 0.8578], ["Ta", 0.2787, 0.0149, 0.7683], ["O", 0.4979, 0.1815, 0.7656], ["O", 0.8882, 0.7013, 0.9063], ["O", 0.5546, 0.1925, 0.6812], ["O", 0.3859, 0.5519, 0.8539], ["O", 0.1435, 0.8449, 0.7501], ["O", 0.6599, 0.3209, 0.6363], ["O", 0.147, 0.294, 0.9639], ["O", 0.0387, 0.1629, 0.694], ["Ta", 0.1666, 0.1763, 0.6637], ["O", 0.0063, 0.6683, 0.6851], ["O", 0.4622, 0.0937, 0.8346], ["O", 0.8844, 0.9435, 0.9213], ["O", 0.4876, 0.7857, 0.7413], ["O", 0.8521, 0.3328, 0.6837], ["Ge", 0.0788, 0.1166, 0.7931], ["Ta", 0.579, 0.0981, 0.7968], ["Ta", 0.4965, 0.8494, 0.661], ["O", 0.1801, 0.6187, 0.7425], ["Ta", 0.5561, 0.2854, 0.8416], ["O", 0.6838, 0.5321, 0.6771], ["Ta", 0.7599, 0.7661, 0.9339], ["O", 0.0149, 0.4691, 0.7824], ["O", 0.8342, 0.814, 0.6783], ["Ge", 0.0771, 0.8287, 0.8995], ["O", 0.5024, 0.9938, 0.6334], ["Ge", 0.703, 0.1912, 0.6622], ["O", 0.5482, 0.3774, 0.7163], ["O", 0.3277, 0.1813, 0.9655], ["Ge", 0.5748, 0.1291, 0.9404], ["O", 0.6694, 0.8197, 0.9637], ["O", 0.1835, 0.0354, 0.801], ["Ge", 0.6695, 0.8884, 0.7524], ["Ge", 0.6773, 0.6762, 0.6588], ["Ge", 0.7725, 0.9569, 0.8228], ["O", 0.496, 0.9876, 0.9648], ["Ta", 0.1649, 0.446, 0.7631], ["O", 0.6746, 0.0446, 0.8261], ["Ta", 0.0087, 0.829, 0.6639], ["O", 0.6526, 0.0165, 0.6772], ["O", 0.3879, 0.9417, 0.7873], ["O", 0.1004, 0.7263, 0.807], ["O", 0.6943, 0.7237, 0.7478], ["Ge", 0.1658, 0.6839, 0.9488], ["O", 0.3379, 0.1888, 0.6367], ["Ta", 0.5242, 0.3464, 0.6723], ["O", 0.0141, 0.5038, 0.6339], ["Ta", 0.0465, 0.6507, 0.7693], ["O", 0.0196, 0.5229, 0.9636], ["Ta", 0.7131, 0.6489, 0.7823], ["O", 0.6717, 0.3097, 0.8095], ["O", 0.3143, 0.6721, 0.9627], ["O", 0.2836, 0.1797, 0.748], ["O", 0.3084, 0.5702, 0.7932], ["O", 0.1902, 0.3075, 0.7932], ["O", 0.1498, 0.0014, 0.9138], ["O", 0.2962, 0.2941, 0.9164], ["O", 0.8198, 0.1809, 0.635], ["O", 0.8387, 0.1949, 0.9644], ["O", 0.0216, 0.0103, 0.9669], ["O", 0.3182, 0.4802, 0.7358], ["O", 0.6941, 0.1141, 0.9165], ["O", 0.6047, 0.6913, 0.9044], ["O", 0.5272, 0.5094, 0.6365], ["O", 0.579, 0.6182, 0.8172], ["O", 0.1489, 0.9967, 0.6818], ["O", 0.0247, 0.0035, 0.6353], ["Ta", 0.4608, 0.3298, 0.9364], ["O", 0.7838, 0.9867, 0.7235], ["O", 0.5021, 0.4835, 0.9645], ["Ta", 0.3799, 0.4735, 0.8158], ["O", 0.1591, 0.726, 0.9119], ["O", 0.3597, 0.8052, 0.6907], ["O", 0.7247, 0.8457, 0.8536], ["O", 0.8297, 0.6865, 0.9638], ["O", 0.6451, 0.8076, 0.6356], ["Ge", 0.4684, 0.319, 0.7489], ["Ta", 0.3668, 0.651, 0.7127], ["O", 0.3351, 0.3162, 0.6822], ["O", 0.0135, 0.282, 0.7444], ["O", 0.5176, 0.6864, 0.6837], ["Ta", 0.1067, 0.1366, 0.9343], ["O", 0.6302, 0.2932, 0.9634], ["O", 0.6537, 0.5239, 0.8626], ["O", 0.0081, 0.2177, 0.913], ["O", 0.6438, 0.4637, 0.9177], ["O", 0.464, 0.1646, 0.9188], ["O", 0.3495, 0.6992, 0.6345], ["Ge", 0.8716, 0.2408, 0.9271], ["O", 0.148, 0.3025, 0.6356], ["Ta", 0.0177, 0.505, 0.674], ["O", 0.721, 0.8526, 0.7901], ["O", 0.9993, 0.0343, 0.7598], ["O", 0.9575, 0.0809, 0.8217], ["O", 0.6729, 0.3008, 0.8742]]}, "definitions": "The barrier for holes is the channel's valence edge less the insulator's, and that for electrons is the insulator's conduction edge less the channel's. By our own rule, the glass's valence edge passes over one filled level for every 20 anions, which in oxides usually puts it 0.2 to 0.7 eV under the highest, and with nitrogen can put it further. Its conduction edge passes over up to as many empty levels that are spread over fewer than ten atoms.", "run_times": ["r²SCAN and HSE06 on the channel's crystal (8 atoms): 8 s on 16 vCPUs (Intel Xeon).", "melt, quench and vibrations of the glass with PET-MAD, 6 runs (99 atoms): 1,919 to 2,270 s each on 4 vCPUs (AMD EPYC).", "r²SCAN relaxation of the glass in the DFT code, 6 runs (99 atoms): 188 to 647 s each on 16 vCPUs (AMD EPYC, Intel Xeon).", "levels of the glass in the DFT code, once with HSE06 and twice with dielectric-dependent PBE0, 6 runs (99 atoms): 262 to 554 s each on 16 vCPUs (AMD EPYC, Intel Xeon).", "melt and quench of the insulator on the channel with PET-MAD, 10 runs (279 atoms): 1,323 to 2,116 s each on 16 vCPUs (AMD EPYC).", "r²SCAN relaxation of the stack in the DFT code, 10 runs (375 atoms): 191 to 733 s each on 16 vCPUs (AMD EPYC, Intel Xeon)."]}